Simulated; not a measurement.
{"formula": "PbP2O6", "space_group": "P2_1/c", "property": "electric field gradients and quadrupole couplings", "method": {"name": "r²SCAN", "program": "dft", "known_error": "In our tests on 74 crystals, 83 quadrupole couplings of various elements lay typically 10% from the measured ones, and within 25% four times in five, though small ones can be far off."}, "notes": ["The gradients are for atoms at rest. Vzz is the tensor's principal value of largest size. A coupling is the size of eQVzz/h, for the isotope's tabulated quadrupole moment Q (Stone, IAEA, INDC(NDS)-0833, 2021). A site's number counts its element's sites in the structure's order.", "Spin–orbit coupling is left out, which can move the gradients at and beside Pb. In our tests it moved some heavy elements' by next to nothing, and Bi's in Bi₂Se₃ by over half.", "We haven't compared a gradient at Pb1 and Pb2 with measurement, so the known error doesn't cover it.", "The remaining notes are on the crystal's structure and ground state.", "The gap in r²SCAN is typically 20 to 30% too narrow, by our tests.", "With spin–orbit coupling a gap in r²SCAN is usually too narrow, so it needn't be nearer the real one than the gap without."], "caution": "Some of these results are doubtful; see the notes after them.", "values": {"sites": {"Pb1": {"Vzz_1e21_V_per_m2": 5.49, "asymmetry": 0.23}, "Pb2": {"Vzz_1e21_V_per_m2": -8.85, "asymmetry": 0.96}, "P1": {"Vzz_1e21_V_per_m2": -7.22, "asymmetry": 0.65}, "P2": {"Vzz_1e21_V_per_m2": -6.98, "asymmetry": 0.55}, "P3": {"Vzz_1e21_V_per_m2": -6.5, "asymmetry": 0.49}, "P4": {"Vzz_1e21_V_per_m2": -7.44, "asymmetry": 0.66}, "O1": {"Vzz_1e21_V_per_m2": 14.2, "asymmetry": 0.24, "Vzz_axis": "at 20° to its shortest bond (to P)", "isotope": "17O", "quadrupole_coupling_size_MHz": 8.78, "highest_NQR_line_MHz": 2.6}, "O2": {"Vzz_1e21_V_per_m2": 8.29, "asymmetry": 0.1, "Vzz_axis": "towards a neighbouring P", "isotope": "17O", "quadrupole_coupling_size_MHz": 5.13, "highest_NQR_line_MHz": 1.54}, "O3": {"Vzz_1e21_V_per_m2": 8.53, "asymmetry": 0.34, "Vzz_axis": "towards a neighbouring P", "isotope": "17O", "quadrupole_coupling_size_MHz": 5.28, "highest_NQR_line_MHz": 1.55}, "O4": {"Vzz_1e21_V_per_m2": 8.49, "asymmetry": 0.35, "Vzz_axis": "towards a neighbouring P", "isotope": "17O", "quadrupole_coupling_size_MHz": 5.26, "highest_NQR_line_MHz": 1.54}, "O5": {"Vzz_1e21_V_per_m2": 8.4, "asymmetry": 0.22, "Vzz_axis": "towards a neighbouring P", "isotope": "17O", "quadrupole_coupling_size_MHz": 5.2, "highest_NQR_line_MHz": 1.54}, "O6": {"Vzz_1e21_V_per_m2": 8.68, "asymmetry": 0.31, "Vzz_axis": "towards a neighbouring P", "isotope": "17O", "quadrupole_coupling_size_MHz": 5.37, "highest_NQR_line_MHz": 1.58}, "O7": {"Vzz_1e21_V_per_m2": 14.0, "asymmetry": 0.3, "Vzz_axis": "at 21° to its shortest bond (to P)", "isotope": "17O", "quadrupole_coupling_size_MHz": 8.69, "highest_NQR_line_MHz": 2.56}, "O8": {"Vzz_1e21_V_per_m2": 13.8, "asymmetry": 0.38, "Vzz_axis": "at 22° to its shortest bond (to P)", "isotope": "17O", "quadrupole_coupling_size_MHz": 8.54, "highest_NQR_line_MHz": 2.49}, "O9": {"Vzz_1e21_V_per_m2": 8.49, "asymmetry": 0.36, "Vzz_axis": "towards a neighbouring P", "isotope": "17O", "quadrupole_coupling_size_MHz": 5.26, "highest_NQR_line_MHz": 1.54}, "O10": {"Vzz_1e21_V_per_m2": 8.4, "asymmetry": 0.36, "Vzz_axis": "towards a neighbouring P", "isotope": "17O", "quadrupole_coupling_size_MHz": 5.2, "highest_NQR_line_MHz": 1.52}, "O11": {"Vzz_1e21_V_per_m2": 8.72, "asymmetry": 0.27, "Vzz_axis": "towards a neighbouring P", "isotope": "17O", "quadrupole_coupling_size_MHz": 5.4, "highest_NQR_line_MHz": 1.6}, "O12": {"Vzz_1e21_V_per_m2": 13.9, "asymmetry": 0.27, "Vzz_axis": "at 21° to its shortest bond (to P)", "isotope": "17O", "quadrupole_coupling_size_MHz": 8.61, "highest_NQR_line_MHz": 2.55}}}, "structure": {"cell": {"a": 7.318, "b": 8.03, "c": 17.418, "beta": 91.26}, "sites": [["Pb", "4e", 0.019, 0.1456, 0.3242], ["Pb", "4e", 0.4748, 0.6208, 0.1033], ["P", "4e", 0.1376, 0.197, 0.5409], ["P", "4e", 0.2356, 0.0169, 0.1417], ["P", "4e", 0.2506, 0.7157, 0.9106], ["P", "4e", 0.3708, 0.5151, 0.3079], ["O", "4e", 0.0729, 0.7493, 0.9592], ["O", "4e", 0.0766, 0.0564, 0.1903], ["O", "4e", 0.1709, 0.058, 0.5971], ["O", "4e", 0.1891, 0.1712, 0.4596], ["O", "4e", 0.2142, 0.6035, 0.8434], ["O", "4e", 0.2502, 0.6573, 0.612], ["O", "4e", 0.2398, 0.1369, 0.0686], ["O", "4e", 0.2916, 0.5988, 0.3833], ["O", "4e", 0.2969, 0.5945, 0.2364], ["O", "4e", 0.3486, 0.168, 0.8181], ["O", "4e", 0.4023, 0.6643, 0.9646], ["O", "4e", 0.4176, 0.0687, 0.1879]], "relaxed_in": "r²SCAN", "starting_structure": "a measured one from the Crystallography Open Database"}, "ground_state": {"method": "r²SCAN", "program": "dft", "energy_above_hull_meV_per_atom": 0, "magnetic_order": "none"}, "notes_on_the_results": {"notes": ["By Löwdin's projections, O1's p orbital along the axis of Vzz holds 1.48 electrons, and the two across it 1.81 each on average; O12's p orbital along the axis of Vzz holds 1.48 electrons, and the two across it 1.81 each on average; O7's p orbital along the axis of Vzz holds 1.47 electrons, and the two across it 1.81 each on average. These counts move charge from anions to cations, so they compare only between sites with like neighbours, and to about 0.03 electron. In our tests such counts followed large changes of a gradient, but not always those of about 10%.", "Where the asymmetry is near 1, Vzz's sign and axis say little.", "The remaining notes are on the crystal's structure and ground state.", "The ground state's band edges weren't searched for again with spin–orbit coupling, so its gap with that may be too wide."]}, "run_times": {"this_property": ["r²SCAN single point with electric field gradients (72 atoms, 40 k-points): 33 s on 16 vCPUs (AMD EPYC).", "r²SCAN single point (72 atoms, 40 k-points): 64 s on 16 vCPUs (AMD EPYC).", "Together these used 26 vCPU-minutes."]}}